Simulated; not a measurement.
{"formula": "TeSe2", "space_group": "C2", "property": "phonon spectrum", "method": {"name": "harmonic phonons by finite displacements in r²SCAN+rVV10", "program": "The DFT code for the forces and phonopy 4.13 for the interpolation, with our own scripts for the force constants and sums", "known_error": "In our tests of r²SCAN on insulators without moments, the highest optical frequency at Γ, without any longitudinal shift, was typically 1.3% from the measured one (91 crystals) and the entropy at 298 K 1.2% (62), with nine in ten within about 6 and 4%, but one soft polar mode was 30% too low."}, "notes": ["The force constants are from frozen waves at 14 distinct wavevectors, on a superlattice that is at least 10 Å across.", "The LO–TO splitting is from Born charges and ε∞ found by perturbation theory with r²SCAN.", "The sums over the modes are given whether or not the crystal survives to each temperature, and leave out anharmonicity and thermal expansion.", "An instability between the calculated wavevectors could be missed, as could a weak one to a uniform strain.", "The Debye temperature is that of a Debye spectrum with the same mean frequency, and can lie far from the usual one, which rests on the sound waves.", "The dispersion's lines are in the reciprocal axes of the conventional cell, and run from Γ up to the wave that doubles the primitive cell. A point with * is interpolated, which is least sure for the lowest branches, and can make a real mode imaginary. At ζ = 0 the longitudinal modes have their shift for that direction.", "Wavevectors q are in the reciprocal axes of the conventional cell.", "The values leave out spin–orbit coupling.", "The remaining notes are on the crystal's structure and ground state.", "Without spin–orbit coupling, a narrow gap in r²SCAN+rVV10 of a compound of Sb, Te, Hg or Tl can be too wide as well as too narrow."], "caution": "Some of these results are doubtful; see the notes after them.", "values": {"has_imaginary_modes": false, "highest_frequency_cm-1": 217, "optical_frequencies_at_gamma_cm-1": [104, 113, 131, 184, 186, 195], "frequencies_at_zone_boundary_cm-1": {"q = (1, 0, 0)": [42, 50, 54, 81, 119, 120, 187, 188, 203], "q = (1/2, 1/2, 0)": [44, 54, 67, 76, 114, 122, 170, 187, 212], "q = (1, 0, 1/2)": [45, 53, 58, 92, 108, 113, 172, 180, 206], "q = (0, 0, 1/2)": [46, 61, 63, 93, 112, 118, 181, 182, 207], "q = (1/2, 1/2, 1/2)": [46, 55, 70, 84, 107, 114, 165, 189, 201]}, "dispersion_cm-1": {"(ζ, 0, 0)": {"ζ = 0": [0, 0, 0, 105, 113, 137, 184, 186, 195], "ζ = 1/4*": [15, 18, 26, 102, 114, 135, 185, 186, 197], "ζ = 1/2": [29, 35, 43, 95, 117, 129, 186, 189, 201], "ζ = 3/4*": [38, 46, 52, 86, 118, 123, 187, 189, 202], "ζ = 1": [42, 50, 54, 81, 119, 120, 187, 188, 203]}, "(0, ζ, 0)": {"ζ = 0": [0, 0, 0, 104, 131, 137, 185, 185, 195], "ζ = 1/4*": [19, 43, 47, 94, 126, 132, 178, 186, 201], "ζ = 1/2": [33, 51, 65, 78, 117, 119, 170, 187, 214], "ζ = 3/4*": [42, 46, 48, 80, 115, 119, 178, 186, 215], "ζ = 1": [42, 50, 54, 81, 119, 120, 187, 188, 203]}, "(0, 0, ζ)": {"ζ = 0": [0, 0, 0, 113, 113, 131, 184, 188, 195], "ζ = 1/8*": [15, 19, 27, 107, 113, 132, 184, 187, 196], "ζ = 1/4*": [33, 34, 51, 99, 110, 131, 183, 185, 201], "ζ = 3/8*": [43, 49, 66, 93, 108, 125, 182, 183, 205], "ζ = 1/2": [46, 61, 63, 93, 112, 118, 181, 182, 207]}}, "density_of_states": {"bin_width_cm-1": 20, "percent_of_modes": [1, 6, 20, 8, 11, 12, 9, 0, 9, 15, 10]}, "mean_frequency_cm-1": 115, "mean_frequency_by_element_cm-1": {"Te": 96, "Se": 124}, "debye_temperature_of_the_mean_frequency_K": 221, "widest_gap_cm-1": 27, "branch_groups": [{"branches": 6, "range_cm-1": [0, 138], "kinetic_energy_percent": {"Se": 61, "Te": 39}}, {"branches": 3, "range_cm-1": [165, 217], "kinetic_energy_percent": {"Se": 79, "Te": 21}}], "zero_point_energy_meV_per_atom": 21.4, "vibrational_free_energy_meV_per_atom": {"50 K": 20, "100 K": 12, "200 K": -16, "298 K": -56, "600 K": -224, "1000 K": -506}, "vibrational_entropy_J_per_K_mol_atoms": {"50 K": 8.4, "100 K": 19.5, "200 K": 34.5, "298 K": 44.0, "600 K": 61.1, "1000 K": 73.8}, "isochoric_heat_capacity_J_per_K_mol_atoms": {"50 K": 12.1, "100 K": 19.4, "200 K": 23.3, "298 K": 24.2, "600 K": 24.7, "1000 K": 24.9}, "isochoric_specific_heat_at_298_K_J_per_g_K": 0.254, "mean_on_site_force_constant_N_per_m": {"Te": 91, "Se": 88}, "rms_displacement_along_one_axis_at_298_K_Å": {"Te": 0.133, "Se": 0.141}, "rms_displacement_along_one_axis_at_0_K_Å": {"Te": 0.044, "Se": 0.049}, "rms_displacement_by_axis_at_298_K_Å": {"Te": {"a": 0.141, "b": 0.138, "c": 0.119}, "Se": {"a": 0.158, "b": 0.141, "c": 0.12}}}, "structure": {"cell": {"a": 7.6, "b": 4.257, "c": 5.345, "beta": 91.11}, "sites": [["Te", "2a", 0, 0, 0], ["Se", "4c", 0.1157, 0.6172, 0.6599]], "relaxed_in": "r²SCAN+rVV10", "starting_structure": "a calculated one from the Materials Project"}, "ground_state": {"method": "r²SCAN+rVV10", "program": "dft", "energy_above_hull_meV_per_atom": 0, "magnetic_order": "none"}, "notes_on_the_results": {"notes": ["The optical frequencies at Γ are without the shift of the longitudinal modes, which takes none above the highest.", "The zone's boundary is listed only where a wave doubles the cell. The softest mode there has 59% of its kinetic energy on Te and 41% on Se, and moves the atoms mostly along b. Te moves furthest.", "The displacements are rough, since they rest on long waves that slide layers, chains or molecules past one another."]}, "run_times": {"this_property": ["r²SCAN+rVV10 single point, 47 runs: from 11 s (3 atoms, 288 k-points) to 24 s (6 atoms, 144 k-points) on 4 vCPUs (AMD EPYC), summing to 13 min.", "r²SCAN+rVV10 single point, 56 runs (12 atoms, 72 k-points): 10 to 20 s each on 16 vCPUs, summing to 14 min.", "r²SCAN DFPT permittivity and Born charges with their ground state (3 atoms, 240 k-points, further k-points of its own for the field's response): 3.6 min on 4 vCPUs (AMD EPYC 7R43).", "phonopy, phonon spectrum and thermal properties from given force constants (3 atoms): 2 s on 4 vCPUs (Intel Xeon).", "phonopy, phonon density of states from given force constants (3 atoms): 2 s on 4 vCPUs (Intel Xeon).", "phonopy, phonon dispersion from given force constants (3 atoms): 1 s on 4 vCPUs (Intel Xeon).", "Together these used 4.8 vCPU-hours."]}}